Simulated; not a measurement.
{"formula": "ZnF2", "space_group": "P4_2/mnm", "property": "relaxed structure and formation energy", "method": {"name": "r²SCAN", "program": "dft", "known_error": "On oxides and halides in our tests, it missed measured formation enthalpies by 0.07 eV per atom and volumes by 1% on average. Its competing phases and elements may have used any of our builds. Put on one zero, their energies agreed within 0.13 meV per atom in nine of ten, but about one magnetic run in fifty ended in another state."}, "notes": ["The hull is built from a list of measured and predicted phases of these elements, in the same method. Most of those were relaxed by a learned potential and then loosely by DFT, which in a few left the potential's cell as it was.", "The formation energy is relative to hcp Zn and F₂ molecules.", "The gap of a halide in r²SCAN is typically 25 to 35% too narrow, by our tests."], "structure": {"cell": {"a": 4.703, "c": 3.127}, "sites": [["Zn", "2a", 0, 0, 0], ["F", "4f", 0.3032, 0.3032, 0]], "relaxed_in": "r²SCAN", "before_relaxation": {"source": "a calculated one from the Open Quantum Materials Database", "space_group": "Pnnm", "cell": {"a": 4.372, "b": 4.789, "c": 3.189}, "sites": [["Zn", "2a", 0, 0, 0], ["F", "4g", 0.2767, 0.3263, 0]]}}, "values": {"formation_energy_eV_per_atom": -2.591, "energy_above_hull_meV_per_atom": 0, "cohesive_energy_eV_per_atom": 3.67, "band_gap_eV": 4.28, "gap_is_direct": true, "least_direct_gap_eV": 4.28, "density_g_per_cm3": 4.96, "volume_Å3_per_atom": 11.53, "magnetic_order": "none", "dimensions_of_bonding": 3, "is_polar": false, "nearest_neighbours_Å": {"Zn–F": 2.02}, "neighbours": {"Zn": "6 F (2 at 2.02 and 4 at 2.04 Å) [ZnF₆ octahedron, angles 80 to 100°]", "F": "3 Zn (1 at 2.02 and 2 at 2.04 Å)"}, "shortest_distances_of_other_pairs_Å": {"Zn–Zn": 3.13}, "lowest_mixture_of_other_formulas": [{"formula": "F2", "space_group": "C2/c", "share_of_atoms": 0.667, "formation_energy_eV_per_atom": -0.048, "structure_is_from": "the Materials Project"}, {"formula": "Zn", "share_of_atoms": 0.333}], "energy_above_that_mixture_meV_per_atom": -2559}, "measured": ["Measured at 293 K: a = 4.704 Å and c = 3.134 Å (O'Toole and Streltsov, Acta Crystallographica B, 2001; COD 2103615). The relaxed volume is 0.3% smaller. In the measured cell, the relaxed fractional coordinates put every atom within 0.01 Å of its measured place.", "The measured enthalpy of formation is −2.64 eV per atom, at 298 K, taken here to be of the form with space group P4_2/mnm (quoted by Stevanović et al., Physical Review B, 2012).", "The measured pressure of the first change of structure is 4.5 GPa, to the CaCl₂ type, at room temperature, by Raman scattering (quoted by Schleck et al., arXiv:0910.3137, 2009).", "The measured heat capacity is 21.9 J/(K·mol of atoms), at 298.15 K (quoted by the CRC Handbook of Chemistry and Physics, 2000).", "The measured standard entropy is 24.57 J/(K·mol of atoms), at 298.15 K (quoted by the CRC Handbook of Chemistry and Physics, 2000).", "The measured highest Raman-active phonon that isn't an LO mode is 522 cm⁻¹, at room temperature, by Raman scattering, on a single crystal (Porto et al., Physical Review, 1967).", "The measured refractive index is 1.529, for light polarised along c, on a powder (Swanson et al., NBS Circular 539, 1956).", "The measured refractive index is 1.502, for light polarised in the basal plane, on a powder (Swanson et al., NBS Circular 539, 1956).", "The measured isotropic chemical shift of its F atoms is −200.7 ppm, relative to CFCl₃, by magic-angle-spinning NMR (quoted by Sadoc et al., arXiv:1105.1645, 2011).", "The measured elastic constants are C₁₁ = 125.5 GPa, C₁₂ = 91.8 GPa, C₁₃ = 83 GPa, C₃₃ = 192.2 GPa, C₄₄ = 39.5 GPa and C₆₆ = 80.7 GPa (quoted by Gan et al., arXiv:2209.10087, 2022).", "A measured enthalpy of formation is usually for about 298 K, and from the elements in their standard states. It includes zero-point motion and the heat that the compound and its elements take up from 0 K, which a calculated formation energy leaves out.", "Measured: band gap 7.0 eV.", "Measured: cohesive energy 3.63 eV per atom (heats of formation).", "Measured: density 5 g/cm³ (298 K).", "Measured: density 4.95 g/cm³ (tetragonal).", "Measured: formation enthalpy -764.4 kJ/mol, or -2.641 eV/atom (298 K, fluorine bomb calorimetry).", "Measured: formation enthalpy -764.4 kJ/mol (298 K, fluorine bomb calorimetry).", "Measured: volume 11.56 Å³/atom (293 K, diffraction).", "Measured: volume 11.56 Å³/atom (diffraction)."], "notes_on_the_results": {"notes": ["DFT reaches this structure both by itself and after a learned potential has taken the relaxation's first steps. No distortion of lower symmetry was looked for, except any that an order of spins or orbitals brings, so the crystal may be unstable against one.", "The crystal's relaxation began in space group Pnnm with 6 atoms in the primitive cell, and ended within 0.03 Å of the higher symmetry of space group P4_2/mnm.", "Through its 6 F, Zn shares edges with 2 Zn, and corners with 8 Zn (Zn–F–Zn 130°).", "Another structure of this formula, one from the Materials Project in space group Pbcn, lies 3 meV per atom above the crystal, which counts as a tie, and its volume is about 2% smaller.", "The relaxed crystal is itself among the listed phases, one from the Materials Project, and the Materials Project or the COD lists a sample in its space group.", "No moments survive from a start with parallel spins.", "The band gap is direct, at Γ."]}, "run_times": {"relaxation_and_ground_state": ["The learned potential PET-MAD, first guess at the structure, which DFT may not use (6 atoms): 13 s on 4 vCPUs (AMD EPYC).", "r²SCAN single point, 3 runs (6 atoms): from 6 s (512 k-points) to 7 s (144 k-points, spin-polarised) on 4 vCPUs (AMD EPYC), summing to 20 s.", "r²SCAN relaxation, 3 runs (6 atoms): from 5 s (90 k-points, 2 steps) to 10 s (128 k-points, 9 steps) on 4 vCPUs (AMD EPYC), summing to 22 s.", "r²SCAN single point with band energies, 2 runs (6 atoms, 128 k-points): 5 s (bands at 27 k-points) and 6 s (bands at 108 k-points) on 4 vCPUs (AMD EPYC).", "Together these used 4.4 vCPU-minutes."]}}